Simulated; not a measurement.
{"formula": "KLaS2", "space_group": "P6_3/mmc", "property": "effective masses", "method": {"name": "r²SCAN+rVV10 without spin–orbit coupling or phonons, as the bare bands' conductivity masses, averaged over each edge's carriers at 300 K", "program": "The DFT code and BoltzTraP2 26.3.1", "known_error": "In our tests against HSE06 with spin–orbit coupling, r²SCAN's mean masses were 8% off for the electrons of 12 semiconductors and 13% off for the holes of nine, which were mostly too light."}, "notes": ["A carrier's mass is the harmonic mean over directions.", "The distance to the next band is the least at one k-point, among the states within 0.1 eV of the edge.", "Coordinates of k are in the reciprocal axes of the conventional cell.", "The remaining notes are on the crystal's structure and ground state.", "The gap in r²SCAN+rVV10 is typically 20 to 30% too narrow, by our tests."], "values": {"electron_mass_mₑ": 0.75, "electron_masses_by_direction_mₑ": {"in the ab plane": 0.77, "along c": 0.71}, "electron_density_of_states_mass_mₑ": 1.7, "effective_density_of_conduction_states_at_300_K_per_cm3": 5.3e+19, "conduction_bottom_at": "M", "distance_to_the_next_conduction_band_eV": 0.26, "hole_mass_mₑ": 1.7, "hole_masses_by_direction_mₑ": {"in the ab plane": 2.6, "along c": 1.0}, "hole_density_of_states_mass_mₑ": 6.1, "effective_density_of_valence_states_at_300_K_per_cm3": 3.8e+20, "valence_top_at": "near k = (0.13, 0.12, 0)", "distance_to_the_next_valence_band_eV": 0.0}, "structure": {"cell": {"a": 4.257, "c": 14.67}, "sites": [["K", "2c", "1/3", "2/3", 0.25], ["La", "2a", 0, 0, 0], ["S", "4f", "1/3", "2/3", 0.6055]], "relaxed_in": "r²SCAN+rVV10", "starting_structure": "a calculated one from the Alexandria database"}, "ground_state": {"method": "r²SCAN+rVV10", "program": "dft", "energy_above_hull_meV_per_atom": 10, "magnetic_order": "none"}, "notes_on_the_results": {"notes": ["The remaining notes are on the crystal's structure and ground state.", "The crystal lies 10 meV per atom above another structure of this formula, a measured one (COD 2105798) in space group R-3m."]}, "run_times": {"this_property": ["r²SCAN+rVV10 single point with band energies, 2 runs (8 atoms, 54 k-points): 7 s (bands at 1 k-point) and 15 s (bands at 28 k-points) on 4 vCPUs (Intel Xeon).", "r²SCAN+rVV10 single point with band energies, 5 runs (8 atoms, 54 k-points): from 5 s (bands at 159 k-points) to 14 s (bands at 320 k-points) on 16 vCPUs, summing to 48 s.", "BoltzTraP2, band interpolation and Boltzmann transport (8 atoms, 8 bands, 645 irreducible k-points): 38 s on 4 vCPUs (AMD EPYC).", "Together these used 17 vCPU-minutes."]}}